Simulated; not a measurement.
{"material": "amorphous P₀.₇Hf₀.₃O₂.₃₅ on GaN", "family": "amorphous insulators on GaN and silicon carbide", "design": {"channel": "GaN", "host": "P", "guest": "Hf", "share": 0.3, "nitrogen": 0}, "what": "one periodic stack of amorphous P₀.₇Hf₀.₃O₂.₃₅ and GaN(0001), with two interfaces", "formula": "Ga120Hf10H18N120O89P24", "method": "Quenched from the melt with the learned potential PET-MAD, and partly relaxed in r²SCAN with the channel's inner planes held. The barriers use this stack's line-up, HSE06 edges for the channel, and dielectric-dependent PBE0 edges for the vibrating glass. The channel is two mirrored halves, whose backs are capped with hydrogen and face each other across a gap.", "check_against_measurements": {"summary": "Barriers for holes were compared with 18 photoemission values from three groups, mostly of simple oxides on GaN. A change of insulator within one group's values was 0.63 eV off, against 1.03 eV for predicting no change, but among the metal oxides alone it was hardly better than predicting no change. Barriers for electrons failed the same check (1.6 eV off, no better than no change), and oxynitrides, the interface's own dipole and the other properties are unchecked.", "properties": {"barrier for holes": {"bar": "missed, with an error in a change of 0.63 eV, where 0.5 was allowed and predicting no change gives 1.03", "least_change_taken_as_resolved": "0.65 eV"}}, "failed": {"barrier for electrons": "an error in a change of 1.63 eV, against a bar of 0.50 and 1.60 for predicting no change"}}, "known_limit": "Against 12 measured cases on GaN and SiC, ten of this method's conduction edges were within about 0.8 eV, as often high as low. MgO's was about 3 eV too low, and that of an oxide of Al and Ti 1.5 eV too high. So a change in the barrier for electrons between insulators was no better than predicting none.", "caveats": ["By our own rule, a cell is partly crystallised if its cations' strongest Bragg peak is over half a perfect crystal's. Glassy ones have 0.15 to 0.4 of it, and some lie between.", "The hybrid's gaps of these glasses can miss those of real films by about 2 eV either way. Silica's is 9.9 eV against a measured 8.9 (Afanas'ev and Stesmans, 2000), and MgO's barriers on GaN are 2.3 eV for holes and 0.1 for electrons, against a measured 1.2 and 2.8 (Supardan and colleagues, 2019)."], "quench_ps": 13.8, "partly_crystallised": false, "strongest_bragg_peak_of_the_cations": 0.233, "barriers_ev": {"electrons": 4.163, "holes": 1.591}, "r2scan_gap_at_one_k_point_ev": 1.64, "largest_force_left_ev_angstrom": 0.133, "structure_from_learned_potential": {"lattice_angstrom": [[9.567, 5.524, 0.0], [-9.567, 5.524, 0.0], [0.0, 0.0, 47.773]], "sites_fractional": [["Ga", 0.0049, 0.4992, 0.5863], ["Ga", 0.1768, 0.8351, 0.5891], ["Ga", 0.0081, 0.0031, 0.5881], ["Ga", 0.1703, 0.3326, 0.5851], ["Ga", 0.339, 0.6671, 0.5884], ["Ga", 0.3343, 0.168, 0.5866], ["Ga", 0.5046, 0.5024, 0.5859], ["Ga", 0.6701, 0.8322, 0.5853], ["Ga", 0.5016, 0.0006, 0.5854], ["Ga", 0.6721, 0.3313, 0.5841], ["Ga", 0.8331, 0.6635, 0.5889], ["Ga", 0.8354, 0.164, 0.5854], ["N", 0.1723, 0.6663, 0.5745], ["N", 0.3375, 0.0043, 0.5735], ["N", 0.1692, 0.1658, 0.572], ["N", 0.336, 0.5009, 0.5734], ["N", 0.502, 0.8344, 0.5737], ["N", 0.504, 0.3342, 0.5744], ["N", 0.6721, 0.6665, 0.5725], ["N", 0.8392, 0.9985, 0.5743], ["N", 0.6692, 0.1631, 0.5717], ["N", 0.8391, 0.5006, 0.5737], ["N", 0.0049, 0.8321, 0.5765], ["N", 0.0015, 0.331, 0.5735], ["Ga", 0.1681, 0.6672, 0.5334], ["Ga", 0.3334, 0.0005, 0.5328], ["Ga", 0.1666, 0.1661, 0.5322], ["Ga", 0.3337, 0.5007, 0.5328], ["Ga", 0.4997, 0.8331, 0.5328], ["Ga", 0.4998, 0.3333, 0.5328], ["Ga", 0.6678, 0.6665, 0.5324], ["Ga", 0.8346, 0.9997, 0.5329], ["Ga", 0.6667, 0.1656, 0.5317], ["Ga", 0.8347, 0.5011, 0.5328], ["Ga", 0.0008, 0.8331, 0.5343], ["Ga", 0.0001, 0.3332, 0.5326], ["N", 0.0, 0.5, 0.5195], ["N", 0.1667, 0.8333, 0.5195], ["N", 0.0, 0.0, 0.5195], ["N", 0.1667, 0.3333, 0.5195], ["N", 0.3333, 0.6667, 0.5195], ["N", 0.3333, 0.1667, 0.5195], ["N", 0.5, 0.5, 0.5195], ["N", 0.6667, 0.8333, 0.5195], ["N", 0.5, 0.0, 0.5195], ["N", 0.6667, 0.3333, 0.5195], ["N", 0.8333, 0.6667, 0.5195], ["N", 0.8333, 0.1667, 0.5195], ["Ga", 0.0, 0.5, 0.4786], ["Ga", 0.1667, 0.8333, 0.4786], ["Ga", 0.0, 0.0, 0.4786], ["Ga", 0.1667, 0.3333, 0.4786], ["Ga", 0.3333, 0.6667, 0.4786], ["Ga", 0.3333, 0.1667, 0.4786], ["Ga", 0.5, 0.5, 0.4786], ["Ga", 0.6667, 0.8333, 0.4786], ["Ga", 0.5, 0.0, 0.4786], ["Ga", 0.6667, 0.3333, 0.4786], ["Ga", 0.8333, 0.6667, 0.4786], ["Ga", 0.8333, 0.1667, 0.4786], ["N", 0.1667, 0.6667, 0.4652], ["N", 0.3333, 1.0, 0.4652], ["N", 0.1667, 0.1667, 0.4652], ["N", 0.3333, 0.5, 0.4652], ["N", 0.5, 0.8333, 0.4652], ["N", 0.5, 0.3333, 0.4652], ["N", 0.6667, 0.6667, 0.4652], ["N", 0.8333, 1.0, 0.4652], ["N", 0.6667, 0.1667, 0.4652], ["N", 0.8333, 0.5, 0.4652], ["N", 0.0, 0.8333, 0.4652], ["N", 1.0, 0.3333, 0.4652], ["Ga", 0.1667, 0.6667, 0.4242], ["Ga", 0.3333, 1.0, 0.4242], ["Ga", 0.1667, 0.1667, 0.4242], ["Ga", 0.3333, 0.5, 0.4242], ["Ga", 0.5, 0.8333, 0.4242], ["Ga", 0.5, 0.3333, 0.4242], ["Ga", 0.6667, 0.6667, 0.4242], ["Ga", 0.8333, 1.0, 0.4242], ["Ga", 0.6667, 0.1667, 0.4242], ["Ga", 0.8333, 0.5, 0.4242], ["Ga", 0.0, 0.8333, 0.4242], ["Ga", 1.0, 0.3333, 0.4242], ["N", 0.0, 0.5, 0.4108], ["N", 0.1667, 0.8333, 0.4108], ["N", 0.0, 0.0, 0.4108], ["N", 0.1667, 0.3333, 0.4108], ["N", 0.3333, 0.6667, 0.4108], ["N", 0.3333, 0.1667, 0.4108], ["N", 0.5, 0.5, 0.4108], ["N", 0.6667, 0.8333, 0.4108], ["N", 0.5, 0.0, 0.4108], ["N", 0.6667, 0.3333, 0.4108], ["N", 0.8333, 0.6667, 0.4108], ["N", 0.8333, 0.1667, 0.4108], ["Ga", 0.0, 0.5, 0.3698], ["Ga", 0.1667, 0.8333, 0.3698], ["Ga", 0.0, 0.0, 0.3698], ["Ga", 0.1667, 0.3333, 0.3698], ["Ga", 0.3333, 0.6667, 0.3698], ["Ga", 0.3333, 0.1667, 0.3698], ["Ga", 0.5, 0.5, 0.3698], ["Ga", 0.6667, 0.8333, 0.3698], ["Ga", 0.5, 0.0, 0.3698], ["Ga", 0.6667, 0.3333, 0.3698], ["Ga", 0.8333, 0.6667, 0.3698], ["Ga", 0.8333, 0.1667, 0.3698], ["N", 0.1667, 0.6667, 0.3565], ["N", 0.3333, 1.0, 0.3565], ["N", 0.1667, 0.1667, 0.3565], ["N", 0.3333, 0.5, 0.3565], ["N", 0.5, 0.8333, 0.3565], ["N", 0.5, 0.3333, 0.3565], ["N", 0.6667, 0.6667, 0.3565], ["N", 0.8333, 1.0, 0.3565], ["N", 0.6667, 0.1667, 0.3565], ["N", 0.8333, 0.5, 0.3565], ["N", 0.0, 0.8333, 0.3565], ["N", 1.0, 0.3333, 0.3565], ["H", 0.3333, 1.0, 0.3351], ["H", 0.1667, 0.1667, 0.3351], ["H", 0.3333, 0.5, 0.3351], ["H", 0.5, 0.8333, 0.3351], ["H", 0.6667, 0.6667, 0.3351], ["H", 0.6667, 0.1667, 0.3351], ["H", 0.8333, 0.5, 0.3351], ["H", 0.0, 0.8333, 0.3351], ["H", 1.0, 0.3333, 0.3351], ["Ga", 0.9968, 0.4971, 0.0016], ["Ga", 0.1644, 0.8322, 0.9985], ["Ga", 0.9961, 0.0005, 0.0006], ["Ga", 0.1601, 0.3288, 0.9992], ["Ga", 0.3256, 0.6666, 0.9975], ["Ga", 0.3355, 0.1778, 0.001], ["Ga", 0.4942, 0.5015, 0.9981], ["Ga", 0.6632, 0.8335, 0.0005], ["Ga", 0.5031, 0.0009, 0.0019], ["Ga", 0.668, 0.3325, 0.0038], ["Ga", 0.8304, 0.6596, 0.001], ["Ga", 0.827, 0.1641, 0.9996], ["N", 0.163, 0.6669, 0.0133], ["N", 0.3324, 0.004, 0.0114], ["N", 0.1644, 0.1657, 0.014], ["N", 0.3258, 0.4986, 0.0115], ["N", 0.4928, 0.8264, 0.0134], ["N", 0.5039, 0.3406, 0.0142], ["N", 0.6648, 0.6652, 0.0127], ["N", 0.8284, 0.9982, 0.0138], ["N", 0.6674, 0.1672, 0.0157], ["N", 0.8339, 0.4992, 0.0161], ["N", 0.9977, 0.8326, 0.0118], ["N", 0.9959, 0.3303, 0.0137], ["Ga", 0.1667, 0.6667, 0.0541], ["Ga", 0.333, 0.0006, 0.0537], ["Ga", 0.1663, 0.167, 0.0545], ["Ga", 0.3321, 0.5, 0.0533], ["Ga", 0.4987, 0.8313, 0.0542], ["Ga", 0.5008, 0.3351, 0.0548], ["Ga", 0.6662, 0.666, 0.0539], ["Ga", 0.8325, 1.0, 0.0543], ["Ga", 0.6679, 0.1669, 0.0555], ["Ga", 0.834, 0.5002, 0.0557], ["Ga", 0.9999, 0.8332, 0.0537], ["Ga", 0.9994, 0.3326, 0.0542], ["N", 0.0, 0.5, 0.0678], ["N", 0.1667, 0.8333, 0.0678], ["N", 0.0, 0.0, 0.0678], ["N", 0.1667, 0.3333, 0.0678], ["N", 0.3333, 0.6667, 0.0678], ["N", 0.3333, 0.1667, 0.0678], ["N", 0.5, 0.5, 0.0678], ["N", 0.6667, 0.8333, 0.0678], ["N", 0.5, 0.0, 0.0678], ["N", 0.6667, 0.3333, 0.0678], ["N", 0.8333, 0.6667, 0.0678], ["N", 0.8333, 0.1667, 0.0678], ["Ga", 0.0, 0.5, 0.1087], ["Ga", 0.1667, 0.8333, 0.1087], ["Ga", 0.0, 0.0, 0.1087], ["Ga", 0.1667, 0.3333, 0.1087], ["Ga", 0.3333, 0.6667, 0.1087], ["Ga", 0.3333, 0.1667, 0.1087], ["Ga", 0.5, 0.5, 0.1087], ["Ga", 0.6667, 0.8333, 0.1087], ["Ga", 0.5, 0.0, 0.1087], ["Ga", 0.6667, 0.3333, 0.1087], ["Ga", 0.8333, 0.6667, 0.1087], ["Ga", 0.8333, 0.1667, 0.1087], ["N", 0.1667, 0.6667, 0.1221], ["N", 0.3333, 1.0, 0.1221], ["N", 0.1667, 0.1667, 0.1221], ["N", 0.3333, 0.5, 0.1221], ["N", 0.5, 0.8333, 0.1221], ["N", 0.5, 0.3333, 0.1221], ["N", 0.6667, 0.6667, 0.1221], ["N", 0.8333, 1.0, 0.1221], ["N", 0.6667, 0.1667, 0.1221], ["N", 0.8333, 0.5, 0.1221], ["N", 0.0, 0.8333, 0.1221], ["N", 1.0, 0.3333, 0.1221], ["Ga", 0.1667, 0.6667, 0.1631], ["Ga", 0.3333, 1.0, 0.1631], ["Ga", 0.1667, 0.1667, 0.1631], ["Ga", 0.3333, 0.5, 0.1631], ["Ga", 0.5, 0.8333, 0.1631], ["Ga", 0.5, 0.3333, 0.1631], ["Ga", 0.6667, 0.6667, 0.1631], ["Ga", 0.8333, 1.0, 0.1631], ["Ga", 0.6667, 0.1667, 0.1631], ["Ga", 0.8333, 0.5, 0.1631], ["Ga", 0.0, 0.8333, 0.1631], ["Ga", 1.0, 0.3333, 0.1631], ["N", 0.0, 0.5, 0.1765], ["N", 0.1667, 0.8333, 0.1765], ["N", 0.0, 0.0, 0.1765], ["N", 0.1667, 0.3333, 0.1765], ["N", 0.3333, 0.6667, 0.1765], ["N", 0.3333, 0.1667, 0.1765], ["N", 0.5, 0.5, 0.1765], ["N", 0.6667, 0.8333, 0.1765], ["N", 0.5, 0.0, 0.1765], ["N", 0.6667, 0.3333, 0.1765], ["N", 0.8333, 0.6667, 0.1765], ["N", 0.8333, 0.1667, 0.1765], ["Ga", 0.0, 0.5, 0.2175], ["Ga", 0.1667, 0.8333, 0.2175], ["Ga", 0.0, 0.0, 0.2175], ["Ga", 0.1667, 0.3333, 0.2175], ["Ga", 0.3333, 0.6667, 0.2175], ["Ga", 0.3333, 0.1667, 0.2175], ["Ga", 0.5, 0.5, 0.2175], ["Ga", 0.6667, 0.8333, 0.2175], ["Ga", 0.5, 0.0, 0.2175], ["Ga", 0.6667, 0.3333, 0.2175], ["Ga", 0.8333, 0.6667, 0.2175], ["Ga", 0.8333, 0.1667, 0.2175], ["N", 0.1667, 0.6667, 0.2309], ["N", 0.3333, 1.0, 0.2309], ["N", 0.1667, 0.1667, 0.2309], ["N", 0.3333, 0.5, 0.2309], ["N", 0.5, 0.8333, 0.2309], ["N", 0.5, 0.3333, 0.2309], ["N", 0.6667, 0.6667, 0.2309], ["N", 0.8333, 1.0, 0.2309], ["N", 0.6667, 0.1667, 0.2309], ["N", 0.8333, 0.5, 0.2309], ["N", 0.0, 0.8333, 0.2309], ["N", 1.0, 0.3333, 0.2309], ["H", 0.3333, 1.0, 0.2522], ["H", 0.1667, 0.1667, 0.2522], ["H", 0.3333, 0.5, 0.2522], ["H", 0.5, 0.8333, 0.2522], ["H", 0.6667, 0.6667, 0.2522], ["H", 0.6667, 0.1667, 0.2522], ["H", 0.8333, 0.5, 0.2522], ["H", 0.0, 0.8333, 0.2522], ["H", 1.0, 0.3333, 0.2522], ["P", 0.5757, 0.2251, 0.6835], ["O", 0.8003, 0.1469, 0.6244], ["O", 0.9989, 0.0336, 0.9626], ["O", 0.588, 0.6665, 0.7347], ["P", 0.5253, 0.6705, 0.6356], ["O", 0.3205, 0.7013, 0.7299], ["O", 0.8068, 0.2595, 0.8027], ["O", 0.5771, 0.0189, 0.9678], ["O", 0.6707, 0.8288, 0.9613], ["O", 0.254, 0.1931, 0.9217], ["O", 0.1514, 0.3077, 0.873], ["Hf", 0.3572, 0.9165, 0.6581], ["O", 0.0761, 0.8447, 0.7976], ["O", 0.0471, 0.7608, 0.8557], ["P", 0.554, 0.827, 0.8942], ["O", 0.1172, 0.2978, 0.9612], ["Hf", 0.1574, 0.3157, 0.6977], ["O", 0.0434, 0.4895, 0.624], ["P", 0.024, 0.4846, 0.6554], ["O", 0.699, 0.3338, 0.9654], ["O", 0.5525, 0.6705, 0.6666], ["O", 0.5987, 0.5845, 0.8695], ["O", 0.6329, 0.4741, 0.753], ["Hf", 0.4674, 0.6981, 0.7034], ["O", 0.6712, 0.557, 0.7003], ["P", 0.3882, 0.2577, 0.9387], ["O", 0.0756, 0.6544, 0.7163], ["O", 0.906, 0.4827, 0.8343], ["O", 0.7483, 0.2357, 0.8525], ["O", 0.5036, 0.1749, 0.8428], ["P", 0.8417, 0.0577, 0.7251], ["O", 0.1867, 0.2031, 0.6676], ["Hf", 0.1227, 0.1392, 0.8902], ["O", 0.2872, 0.0545, 0.8169], ["O", 0.9634, 0.4822, 0.9628], ["P", 0.6805, 0.1667, 0.6344], ["O", 0.4296, 0.1477, 0.9436], ["O", 0.0696, 0.3948, 0.6699], ["O", 0.0496, 0.4733, 0.793], ["P", 0.7961, 0.5356, 0.7616], ["O", 0.5949, 0.3506, 0.666], ["O", 0.7238, 0.9289, 0.713], ["O", 0.8318, 0.6692, 0.7411], ["P", 0.2393, 0.7645, 0.9404], ["O", 0.1022, 0.4654, 0.7373], ["O", 0.6648, 0.3973, 0.8673], ["P", 0.6614, 0.7165, 0.8518], ["O", 0.8026, 0.4548, 0.9219], ["O", 0.8055, 0.1377, 0.7464], ["O", 0.8782, 0.4514, 0.6637], ["P", 0.0798, 0.7232, 0.6881], ["O", 0.9476, 0.0157, 0.7436], ["Hf", 0.6782, 0.5178, 0.9012], ["O", 0.6883, 0.668, 0.9272], ["O", 0.988, 0.3062, 0.84], ["P", 0.825, 0.4704, 0.9533], ["O", 0.5354, 0.0357, 0.6257], ["P", 0.6723, 0.5968, 0.7302], ["O", 0.6026, 0.7258, 0.8254], ["P", 0.3397, 0.078, 0.8481], ["O", 0.3198, 0.9509, 0.8631], ["O", 0.8267, 0.771, 0.8481], ["O", 0.2226, 0.7168, 0.8288], ["O", 0.1622, 0.8182, 0.9596], ["P", 0.9903, 0.1604, 0.9507], ["O", 0.3903, 0.6715, 0.6265], ["P", 0.1265, 0.9939, 0.805], ["O", 0.6791, 0.1748, 0.6665], ["O", 0.3074, 0.1739, 0.6252], ["O", 0.0449, 0.0474, 0.6264], ["O", 0.9486, 0.1662, 0.7044], ["P", 0.088, 0.1384, 0.7563], ["O", 0.2862, 0.1574, 0.8645], ["P", 0.1694, 0.6257, 0.7393], ["O", 0.6525, 0.8025, 0.6233], ["O", 0.856, 0.1569, 0.961], ["O", 0.0557, 0.2324, 0.7736], ["O", 0.1867, 0.2186, 0.7322], ["O", 0.2452, 0.8494, 0.6239], ["O", 0.8404, 0.5854, 0.7905], ["O", 0.8698, 0.6798, 0.8926], ["Hf", 0.2195, 0.7309, 0.8689], ["O", 0.8435, 0.4395, 0.7502], ["Hf", 0.759, 0.5438, 0.6626], ["O", 0.9885, 0.1491, 0.9189], ["O", 0.0057, 0.9343, 0.8824], ["Hf", 0.9365, 0.3271, 0.7673], ["O", 0.6902, 0.2981, 0.6215], ["O", 0.5013, 0.3833, 0.9231], ["O", 0.4866, 0.5755, 0.962], ["P", 0.8698, 0.3338, 0.8302], ["O", 0.9381, 0.7026, 0.6817], ["O", 0.2907, 0.6841, 0.9592], ["O", 0.1797, 0.3113, 0.6231], ["O", 0.1573, 0.6897, 0.9144], ["Hf", 0.0578, 0.6457, 0.8057], ["P", 0.1493, 0.4106, 0.8514], ["O", 0.1956, 0.8713, 0.6857], ["O", 0.0505, 0.0368, 0.8239], ["P", 0.5909, 0.6965, 0.944], ["P", 0.1792, 0.1826, 0.6359], ["O", 0.5807, 0.1736, 0.8928], ["O", 0.5034, 0.7182, 0.9195], ["O", 0.1476, 0.6915, 0.7647], ["O", 0.5151, 0.5341, 0.6241], ["O", 0.2531, 0.4546, 0.8293], ["O", 0.1395, 0.5214, 0.8692], ["O", 0.6716, 0.8287, 0.8757], ["O", 0.3594, 0.2925, 0.9684], ["O", 0.1231, 0.6428, 0.6658], ["O", 0.8065, 0.6243, 0.6259], ["O", 0.62, 0.2483, 0.7126], ["P", 0.9409, 0.7875, 0.8702], ["P", 0.6247, 0.2472, 0.8653], ["O", 0.3285, 0.4986, 0.6991], ["O", 0.6288, 0.9705, 0.9068], ["O", 0.4338, 0.8219, 0.6786], ["O", 0.4245, 0.7808, 0.8772], ["O", 0.4315, 0.1047, 0.6752], ["Hf", 0.5476, 0.0652, 0.9314], ["O", 0.3692, 0.8933, 0.9276], ["O", 0.817, 0.5986, 0.964], ["O", 0.159, 0.0725, 0.7745]]}, "structure_after_r2scan": {"lattice_angstrom": [[9.567, 5.524, 0.0], [-9.567, 5.524, 0.0], [0.0, 0.0, 47.773]], "sites_fractional": [["Ga", 0.0032, 0.5002, 0.587], ["Ga", 0.1738, 0.8351, 0.5893], ["Ga", 0.0062, 0.0036, 0.5883], ["Ga", 0.169, 0.3333, 0.5854], ["Ga", 0.3369, 0.6675, 0.5886], ["Ga", 0.3326, 0.1686, 0.587], ["Ga", 0.5028, 0.5032, 0.5865], ["Ga", 0.668, 0.8321, 0.586], ["Ga", 0.5001, 0.0012, 0.5858], ["Ga", 0.6701, 0.3325, 0.5846], ["Ga", 0.831, 0.6635, 0.5896], ["Ga", 0.8332, 0.1651, 0.5863], ["N", 0.1706, 0.6665, 0.5746], ["N", 0.3362, 0.0048, 0.5737], ["N", 0.1679, 0.1664, 0.5722], ["N", 0.3348, 0.5015, 0.5735], ["N", 0.5007, 0.8351, 0.5738], ["N", 0.5021, 0.3352, 0.5746], ["N", 0.6703, 0.6672, 0.5729], ["N", 0.8369, 0.9995, 0.5748], ["N", 0.6677, 0.1642, 0.5719], ["N", 0.8376, 0.5011, 0.574], ["N", 0.0025, 0.8326, 0.5766], ["N", 0.9999, 0.3318, 0.574], ["Ga", 0.1679, 0.6671, 0.5335], ["Ga", 0.3334, 0.0007, 0.533], ["Ga", 0.1666, 0.1662, 0.5323], ["Ga", 0.3337, 0.5008, 0.5329], ["Ga", 0.4996, 0.8333, 0.533], ["Ga", 0.4995, 0.3335, 0.5331], ["Ga", 0.6677, 0.6666, 0.5328], ["Ga", 0.8343, 0.9999, 0.5333], ["Ga", 0.6666, 0.1658, 0.532], ["Ga", 0.8346, 0.5013, 0.5331], ["Ga", 0.0003, 0.833, 0.5344], ["Ga", 0.9999, 0.3333, 0.5329], ["N", 0.0, 0.5, 0.5195], ["N", 0.1667, 0.8333, 0.5195], ["N", 0.0, 0.0, 0.5195], ["N", 0.1667, 0.3333, 0.5195], ["N", 0.3333, 0.6667, 0.5195], ["N", 0.3333, 0.1667, 0.5195], ["N", 0.5, 0.5, 0.5195], ["N", 0.6667, 0.8333, 0.5195], ["N", 0.5, 0.0, 0.5195], ["N", 0.6667, 0.3333, 0.5195], ["N", 0.8333, 0.6667, 0.5195], ["N", 0.8333, 0.1667, 0.5195], ["Ga", 0.0, 0.5, 0.4786], ["Ga", 0.1667, 0.8333, 0.4786], ["Ga", 0.0, 0.0, 0.4786], ["Ga", 0.1667, 0.3333, 0.4786], ["Ga", 0.3333, 0.6667, 0.4786], ["Ga", 0.3333, 0.1667, 0.4786], ["Ga", 0.5, 0.5, 0.4786], ["Ga", 0.6667, 0.8333, 0.4786], ["Ga", 0.5, 0.0, 0.4786], ["Ga", 0.6667, 0.3333, 0.4786], ["Ga", 0.8333, 0.6667, 0.4786], ["Ga", 0.8333, 0.1667, 0.4786], ["N", 0.1667, 0.6667, 0.4652], ["N", 0.3333, 1.0, 0.4652], ["N", 0.1667, 0.1667, 0.4652], ["N", 0.3333, 0.5, 0.4652], ["N", 0.5, 0.8333, 0.4652], ["N", 0.5, 0.3333, 0.4652], ["N", 0.6667, 0.6667, 0.4652], ["N", 0.8333, 1.0, 0.4652], ["N", 0.6667, 0.1667, 0.4652], ["N", 0.8333, 0.5, 0.4652], ["N", 0.0, 0.8333, 0.4652], ["N", 1.0, 0.3333, 0.4652], ["Ga", 0.1667, 0.6667, 0.4242], ["Ga", 0.3333, 1.0, 0.4242], ["Ga", 0.1667, 0.1667, 0.4242], ["Ga", 0.3333, 0.5, 0.4242], ["Ga", 0.5, 0.8333, 0.4242], ["Ga", 0.5, 0.3333, 0.4242], ["Ga", 0.6667, 0.6667, 0.4242], ["Ga", 0.8333, 1.0, 0.4242], ["Ga", 0.6667, 0.1667, 0.4242], ["Ga", 0.8333, 0.5, 0.4242], ["Ga", 0.0, 0.8333, 0.4242], ["Ga", 1.0, 0.3333, 0.4242], ["N", 0.0, 0.5, 0.4108], ["N", 0.1667, 0.8333, 0.4108], ["N", 0.0, 0.0, 0.4108], ["N", 0.1667, 0.3333, 0.4108], ["N", 0.3333, 0.6667, 0.4108], ["N", 0.3333, 0.1667, 0.4108], ["N", 0.5, 0.5, 0.4108], ["N", 0.6667, 0.8333, 0.4108], ["N", 0.5, 0.0, 0.4108], ["N", 0.6667, 0.3333, 0.4108], ["N", 0.8333, 0.6667, 0.4108], ["N", 0.8333, 0.1667, 0.4108], ["Ga", 0.0, 0.5, 0.3698], ["Ga", 0.1667, 0.8333, 0.3698], ["Ga", 0.0, 0.0, 0.3698], ["Ga", 0.1667, 0.3333, 0.3698], ["Ga", 0.3333, 0.6667, 0.3698], ["Ga", 0.3333, 0.1667, 0.3698], ["Ga", 0.5, 0.5, 0.3698], ["Ga", 0.6667, 0.8333, 0.3698], ["Ga", 0.5, 0.0, 0.3698], ["Ga", 0.6667, 0.3333, 0.3698], ["Ga", 0.8333, 0.6667, 0.3698], ["Ga", 0.8333, 0.1667, 0.3698], ["N", 0.1667, 0.6667, 0.3565], ["N", 0.3333, 1.0, 0.3565], ["N", 0.1667, 0.1667, 0.3565], ["N", 0.3333, 0.5, 0.3565], ["N", 0.5, 0.8333, 0.3565], ["N", 0.5, 0.3333, 0.3565], ["N", 0.6667, 0.6667, 0.3565], ["N", 0.8333, 1.0, 0.3565], ["N", 0.6667, 0.1667, 0.3565], ["N", 0.8333, 0.5, 0.3565], ["N", 0.0, 0.8333, 0.3565], ["N", 1.0, 0.3333, 0.3565], ["H", 0.3333, 1.0, 0.3351], ["H", 0.1667, 0.1667, 0.3351], ["H", 0.3333, 0.5, 0.3351], ["H", 0.5, 0.8333, 0.3351], ["H", 0.6667, 0.6667, 0.3351], ["H", 0.6667, 0.1667, 0.3351], ["H", 0.8333, 0.5, 0.3351], ["H", 0.0, 0.8333, 0.3351], ["H", 1.0, 0.3333, 0.3351], ["Ga", 0.9967, 0.4972, 0.0012], ["Ga", 0.165, 0.8322, 0.9982], ["Ga", 0.9966, 0.0006, 0.0007], ["Ga", 0.1602, 0.3282, 0.9986], ["Ga", 0.3256, 0.6663, 0.9975], ["Ga", 0.3355, 0.1775, 0.0006], ["Ga", 0.4945, 0.5019, 0.9982], ["Ga", 0.6634, 0.8334, 0.0001], ["Ga", 0.5038, 0.0008, 0.0021], ["Ga", 0.6682, 0.3327, 0.0038], ["Ga", 0.8303, 0.6596, 0.0011], ["Ga", 0.8266, 0.1632, 0.9988], ["N", 0.1629, 0.6667, 0.0132], ["N", 0.333, 0.0042, 0.0113], ["N", 0.1651, 0.1661, 0.014], ["N", 0.3257, 0.4982, 0.0114], ["N", 0.4931, 0.8257, 0.0135], ["N", 0.5038, 0.3407, 0.014], ["N", 0.6651, 0.6655, 0.0128], ["N", 0.8285, 0.9982, 0.0136], ["N", 0.6687, 0.1679, 0.0157], ["N", 0.8345, 0.4994, 0.0161], ["N", 0.9984, 0.8326, 0.0118], ["N", 0.996, 0.3302, 0.0132], ["Ga", 0.1665, 0.6666, 0.0539], ["Ga", 0.333, 0.0007, 0.0536], ["Ga", 0.1664, 0.1672, 0.0544], ["Ga", 0.3318, 0.4998, 0.0532], ["Ga", 0.4988, 0.8312, 0.0541], ["Ga", 0.5007, 0.3352, 0.0546], ["Ga", 0.6662, 0.6662, 0.0538], ["Ga", 0.8323, 0.0001, 0.0542], ["Ga", 0.6682, 0.167, 0.0554], ["Ga", 0.8341, 0.5002, 0.0556], ["Ga", 0.0, 0.8333, 0.0536], ["Ga", 0.9993, 0.3326, 0.0539], ["N", 0.0, 0.5, 0.0678], ["N", 0.1667, 0.8333, 0.0678], ["N", 0.0, 0.0, 0.0678], ["N", 0.1667, 0.3333, 0.0678], ["N", 0.3333, 0.6667, 0.0678], ["N", 0.3333, 0.1667, 0.0678], ["N", 0.5, 0.5, 0.0678], ["N", 0.6667, 0.8333, 0.0678], ["N", 0.5, 0.0, 0.0678], ["N", 0.6667, 0.3333, 0.0678], ["N", 0.8333, 0.6667, 0.0678], ["N", 0.8333, 0.1667, 0.0678], ["Ga", 0.0, 0.5, 0.1087], ["Ga", 0.1667, 0.8333, 0.1087], ["Ga", 0.0, 0.0, 0.1087], ["Ga", 0.1667, 0.3333, 0.1087], ["Ga", 0.3333, 0.6667, 0.1087], ["Ga", 0.3333, 0.1667, 0.1087], ["Ga", 0.5, 0.5, 0.1087], ["Ga", 0.6667, 0.8333, 0.1087], ["Ga", 0.5, 0.0, 0.1087], ["Ga", 0.6667, 0.3333, 0.1087], ["Ga", 0.8333, 0.6667, 0.1087], ["Ga", 0.8333, 0.1667, 0.1087], ["N", 0.1667, 0.6667, 0.1221], ["N", 0.3333, 1.0, 0.1221], ["N", 0.1667, 0.1667, 0.1221], ["N", 0.3333, 0.5, 0.1221], ["N", 0.5, 0.8333, 0.1221], ["N", 0.5, 0.3333, 0.1221], ["N", 0.6667, 0.6667, 0.1221], ["N", 0.8333, 1.0, 0.1221], ["N", 0.6667, 0.1667, 0.1221], ["N", 0.8333, 0.5, 0.1221], ["N", 0.0, 0.8333, 0.1221], ["N", 1.0, 0.3333, 0.1221], ["Ga", 0.1667, 0.6667, 0.1631], ["Ga", 0.3333, 1.0, 0.1631], ["Ga", 0.1667, 0.1667, 0.1631], ["Ga", 0.3333, 0.5, 0.1631], ["Ga", 0.5, 0.8333, 0.1631], ["Ga", 0.5, 0.3333, 0.1631], ["Ga", 0.6667, 0.6667, 0.1631], ["Ga", 0.8333, 1.0, 0.1631], ["Ga", 0.6667, 0.1667, 0.1631], ["Ga", 0.8333, 0.5, 0.1631], ["Ga", 0.0, 0.8333, 0.1631], ["Ga", 1.0, 0.3333, 0.1631], ["N", 0.0, 0.5, 0.1765], ["N", 0.1667, 0.8333, 0.1765], ["N", 0.0, 0.0, 0.1765], ["N", 0.1667, 0.3333, 0.1765], ["N", 0.3333, 0.6667, 0.1765], ["N", 0.3333, 0.1667, 0.1765], ["N", 0.5, 0.5, 0.1765], ["N", 0.6667, 0.8333, 0.1765], ["N", 0.5, 0.0, 0.1765], ["N", 0.6667, 0.3333, 0.1765], ["N", 0.8333, 0.6667, 0.1765], ["N", 0.8333, 0.1667, 0.1765], ["Ga", 0.0, 0.5, 0.2175], ["Ga", 0.1667, 0.8333, 0.2175], ["Ga", 0.0, 0.0, 0.2175], ["Ga", 0.1667, 0.3333, 0.2175], ["Ga", 0.3333, 0.6667, 0.2175], ["Ga", 0.3333, 0.1667, 0.2175], ["Ga", 0.5, 0.5, 0.2175], ["Ga", 0.6667, 0.8333, 0.2175], ["Ga", 0.5, 0.0, 0.2175], ["Ga", 0.6667, 0.3333, 0.2175], ["Ga", 0.8333, 0.6667, 0.2175], ["Ga", 0.8333, 0.1667, 0.2175], ["N", 0.1667, 0.6667, 0.2309], ["N", 0.3333, 1.0, 0.2309], ["N", 0.1667, 0.1667, 0.2309], ["N", 0.3333, 0.5, 0.2309], ["N", 0.5, 0.8333, 0.2309], ["N", 0.5, 0.3333, 0.2309], ["N", 0.6667, 0.6667, 0.2309], ["N", 0.8333, 1.0, 0.2309], ["N", 0.6667, 0.1667, 0.2309], ["N", 0.8333, 0.5, 0.2309], ["N", 0.0, 0.8333, 0.2309], ["N", 1.0, 0.3333, 0.2309], ["H", 0.3333, 1.0, 0.2522], ["H", 0.1667, 0.1667, 0.2522], ["H", 0.3333, 0.5, 0.2522], ["H", 0.5, 0.8333, 0.2522], ["H", 0.6667, 0.6667, 0.2522], ["H", 0.6667, 0.1667, 0.2522], ["H", 0.8333, 0.5, 0.2522], ["H", 0.0, 0.8333, 0.2522], ["H", 1.0, 0.3333, 0.2522], ["P", 0.5672, 0.2285, 0.6843], ["O", 0.7951, 0.1525, 0.6251], ["O", 0.9999, 0.0319, 0.9627], ["O", 0.5732, 0.6708, 0.7353], ["P", 0.5176, 0.6705, 0.6362], ["O", 0.3077, 0.7097, 0.7301], ["O", 0.8011, 0.2655, 0.8036], ["O", 0.5825, 0.0182, 0.9685], ["O", 0.6721, 0.8244, 0.9611], ["O", 0.2513, 0.1785, 0.9212], ["O", 0.1459, 0.3028, 0.8732], ["Hf", 0.349, 0.9204, 0.6583], ["O", 0.0658, 0.8552, 0.7996], ["O", 0.0424, 0.7508, 0.8542], ["P", 0.5592, 0.8289, 0.8944], ["O", 0.1179, 0.2958, 0.9606], ["Hf", 0.1469, 0.3152, 0.6976], ["O", 0.0309, 0.4953, 0.6251], ["P", 0.0117, 0.4879, 0.6566], ["O", 0.7013, 0.3336, 0.9656], ["O", 0.5418, 0.6702, 0.6673], ["O", 0.5994, 0.5846, 0.8685], ["O", 0.6209, 0.4836, 0.7554], ["Hf", 0.4512, 0.6988, 0.7043], ["O", 0.6633, 0.5604, 0.7025], ["P", 0.3862, 0.2505, 0.9381], ["O", 0.0649, 0.6704, 0.7179], ["O", 0.9031, 0.4847, 0.8365], ["O", 0.752, 0.2356, 0.8538], ["O", 0.5046, 0.1627, 0.8422], ["P", 0.8347, 0.0659, 0.726], ["O", 0.1809, 0.2037, 0.6679], ["Hf", 0.1245, 0.1343, 0.8888], ["O", 0.2848, 0.0596, 0.8171], ["O", 0.9641, 0.4862, 0.9624], ["P", 0.6727, 0.1687, 0.635], ["O", 0.4355, 0.1471, 0.9441], ["O", 0.0571, 0.3959, 0.6704], ["O", 0.0401, 0.4827, 0.7943], ["P", 0.7846, 0.5464, 0.7641], ["O", 0.5874, 0.3553, 0.6672], ["O", 0.7171, 0.9359, 0.7145], ["O", 0.8184, 0.6802, 0.7437], ["P", 0.2436, 0.7655, 0.9403], ["O", 0.0883, 0.4772, 0.7381], ["O", 0.6534, 0.3871, 0.8668], ["P", 0.6631, 0.7187, 0.8514], ["O", 0.7992, 0.4545, 0.9219], ["O", 0.8015, 0.1531, 0.7459], ["O", 0.8661, 0.4557, 0.6651], ["P", 0.0701, 0.7314, 0.6887], ["O", 0.9393, 0.0267, 0.7454], ["Hf", 0.6727, 0.5121, 0.8999], ["O", 0.6869, 0.6617, 0.9268], ["O", 0.9879, 0.3081, 0.8395], ["P", 0.8242, 0.4716, 0.9531], ["O", 0.5297, 0.035, 0.6261], ["P", 0.6602, 0.6031, 0.732], ["O", 0.6027, 0.7318, 0.8256], ["P", 0.3403, 0.0786, 0.848], ["O", 0.3097, 0.9482, 0.8632], ["O", 0.8281, 0.7726, 0.8476], ["O", 0.2242, 0.72, 0.828], ["O", 0.1662, 0.8191, 0.9594], ["P", 0.9923, 0.1576, 0.95], ["O", 0.3831, 0.6711, 0.6267], ["P", 0.1227, 0.0055, 0.8069], ["O", 0.6705, 0.1775, 0.667], ["O", 0.3034, 0.1749, 0.6255], ["O", 0.0411, 0.0495, 0.6265], ["O", 0.9419, 0.1679, 0.7044], ["P", 0.0796, 0.1502, 0.7579], ["O", 0.2982, 0.1661, 0.8649], ["P", 0.1577, 0.6373, 0.7404], ["O", 0.6456, 0.8022, 0.624], ["O", 0.8579, 0.1558, 0.9601], ["O", 0.0475, 0.2447, 0.775], ["O", 0.1785, 0.2284, 0.7337], ["O", 0.2354, 0.8491, 0.6244], ["O", 0.8288, 0.5936, 0.7931], ["O", 0.8661, 0.672, 0.8914], ["Hf", 0.2246, 0.73, 0.8682], ["O", 0.832, 0.4514, 0.7521], ["Hf", 0.7485, 0.5507, 0.6639], ["O", 0.9912, 0.1433, 0.9184], ["O", 0.0128, 0.927, 0.8823], ["Hf", 0.9278, 0.3394, 0.768], ["O", 0.6775, 0.2977, 0.6221], ["O", 0.4958, 0.3773, 0.9221], ["O", 0.4869, 0.5726, 0.9618], ["P", 0.8696, 0.3375, 0.831], ["O", 0.9289, 0.7111, 0.6818], ["O", 0.2915, 0.6825, 0.9592], ["O", 0.1768, 0.3136, 0.6234], ["O", 0.1632, 0.6931, 0.914], ["Hf", 0.0512, 0.6558, 0.8079], ["P", 0.15, 0.4056, 0.8506], ["O", 0.187, 0.8786, 0.6854], ["O", 0.0562, 0.0524, 0.8274], ["P", 0.5914, 0.6928, 0.9436], ["P", 0.1752, 0.1843, 0.6362], ["O", 0.5776, 0.1654, 0.8927], ["O", 0.5051, 0.717, 0.9193], ["O", 0.1386, 0.7022, 0.7662], ["O", 0.5087, 0.5342, 0.6248], ["O", 0.2524, 0.4409, 0.8285], ["O", 0.1491, 0.5225, 0.8681], ["O", 0.6759, 0.8286, 0.8761], ["O", 0.3566, 0.2866, 0.9676], ["O", 0.1118, 0.6443, 0.6679], ["O", 0.7992, 0.6255, 0.6266], ["O", 0.6081, 0.2481, 0.7135], ["P", 0.94, 0.7813, 0.8694], ["P", 0.6225, 0.2395, 0.8653], ["O", 0.3135, 0.5015, 0.6995], ["O", 0.6365, 0.9704, 0.9079], ["O", 0.4223, 0.823, 0.6784], ["O", 0.4308, 0.7881, 0.8774], ["O", 0.4239, 0.1087, 0.6754], ["Hf", 0.5545, 0.0657, 0.9321], ["O", 0.3765, 0.8939, 0.9284], ["O", 0.8148, 0.5982, 0.9643], ["O", 0.149, 0.0841, 0.7766]]}, "definitions": "The barrier for holes is the channel's valence edge less the insulator's, and that for electrons is the insulator's conduction edge less the channel's. By our own rule, the glass's valence edge passes over one filled level for every 20 anions, which in oxides usually puts it 0.2 to 0.7 eV under the highest, and with nitrogen can put it further. Its conduction edge passes over up to as many empty levels that are spread over fewer than ten atoms.", "run_times": ["r²SCAN and HSE06 on the channel's crystal (4 atoms): 11 s on 16 vCPUs (Intel Xeon).", "melt, quench and vibrations of the glass with PET-MAD, 6 runs (107 atoms): 994 to 3,502 s each on 4 vCPUs (AMD EPYC, Intel Xeon).", "r²SCAN relaxation of the glass in the DFT code, 6 runs (107 atoms): 301 to 985 s each on 16 vCPUs (AMD EPYC, Intel Xeon).", "levels of the glass in the DFT code, once with HSE06 and twice with dielectric-dependent PBE0, 6 runs (107 atoms): 343 to 1,251 s each on 16 vCPUs (AMD EPYC, Intel Xeon).", "melt and quench of the insulator on the channel with PET-MAD, 10 runs (291 atoms): 804 to 2,392 s each on 16 vCPUs (AMD EPYC, Intel Xeon).", "r²SCAN relaxation of the stack in the DFT code, 10 runs (381 atoms): 483 to 1,028 s each on 16 vCPUs (AMD EPYC, Intel Xeon)."]}